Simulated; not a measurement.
{"formula": "Re3B", "space_group": "Cmcm", "property": "the elastic constants, and the bulk, shear and Young's moduli", "method": {"name": "small strains, starting from the crystal as relaxed in vdW-DF-cx", "program": "VASP 6.6.1", "run_in": "vdW-DF-cx", "as_run": ["VASP strained the relaxed crystal, in vdW-DF-cx."], "by_quantity": ["elastic constant C₁₁, elastic constant C₁₂, elastic constant C₁₃, elastic constant C₃₃, elastic constant C₄₄, elastic constant C₆₆: vdW-DF-cx; from a calculation that gave no moduli"], "in_general": "The cell is strained slightly along each independent direction, its atoms are relaxed, and the elastic constants are read from the stresses, in the ground state's own method and magnetic order. The moduli are Hill's means for a dense polycrystal at 0 K. They say how a perfect crystal gives at first, and nothing of when it yields or breaks. Our DFT code, VASP or ABINIT gives the forces and stresses, and our own scripts fit the constants to them. Outside our DFT code they also relax the atoms, and they correct VASP's stress for its cutoff.", "caveats": ["This is the usual orthorhombic Re₃B. A monoclinic form has been made under high pressure, of which we have no coordinates."]}, "notes": ["VASP strained the relaxed crystal, in vdW-DF-cx."], "caution": "Some of these results are doubtful; see the notes after them.", "values": {"bulk_modulus_in_GPa": null, "shear_modulus_in_GPa": null, "Young's_modulus_in_GPa": null}, "structure": {"cell": {"a": 2.888, "b": 9.353, "c": 7.281}, "sites": [["Re", "4c", 0, 0.0747, 0.25], ["Re", "8f", 0, 0.367, 0.0644], ["B", "4c", 0, 0.7542, 0.25]], "relaxed_in": "vdW-DF-cx", "starting_structure": "a measured one from the Crystallography Open Database"}, "notes_on_the_results": {"notes": ["Elastic constants in GPa (atoms relaxed under strains of about 2%, x along a and y in the plane of a and b): C₁₁ = 612, C₁₂ = 281, C₁₃ = 275, C₂₂ = 607, C₂₃ = 291, C₃₃ = 587, C₄₄ = −45.7, C₅₅ = 257, C₆₆ = 242.", "The crystal is mechanically unstable, and has no moduli: the strain ε₄ lowers its energy.", "A strain moves atoms by up to 0.10 Å, so a constant may depend on the strain's size."], "on_the_method": {"caveats": ["The crystal is mechanically unstable, and has no moduli: the strain ε₄ lowers its energy."]}}, "run_times": {"this_calculation": ["The learned potential PET-OMat, finite-difference Hessian to precondition DFT's relaxation, 7 runs (8 atoms): 9 to 10 s each on 4 vCPUs (AMD EPYC), summing to 69 s.", "VASP, vdW-DF-cx relaxation in a fixed cell for the elastic constants, 7 runs (8 atoms, 5,290 k-points): from 23 min (3 steps) to 95 min (5 steps) on 16 vCPUs, summing to 8.1 h.", "VASP, vdW-DF-cx single point for the elastic constants (8 atoms, 5,290 k-points): 13 min on 16 vCPUs (Intel Xeon).", "Together these used 133 vCPU-hours."]}}